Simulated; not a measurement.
{"series": "Crystals of M(C5H15N2Si)3Cl (C5H15N2Si is CN(C)[N-][Si](C)(C)C)", "what_changes": "the metal M, or the crystal's form", "about": "These values are gathered from the members' own records, and the series may have further members that aren't given here. A pair of members is compared in the methods that have both. The methods disagree on it if two put it in opposite orders, each by more than any stated margin, and it's otherwise too close to tell if one is within that margin. Signs are counted likewise. A percentage is null where the mean size is within the margin. Agreement between methods doesn't show that they're right.", "quantities": [{"quantity": "the static energy of sublimation, in kJ/mol", "methods_and_checks": ["Plane-wave PAW DFT in VASP 6.6.1, at 520 eV, without spin–orbit coupling. rev-vdW-DF2 relaxed the crystal, with its cell and in its starting symmetry unless a mode at Γ proved clearly unstable, and the free molecule. r²SCAN-D4, r²SCAN+rVV10 and, in all but the dearest crystals, PBE0-D4 are single points on those structures. The compound is taken to stay this crystal and to evaporate whole: melting, other crystal forms, the loss of a ligand and decomposition weren't calculated, so a value doesn't show that it can be sublimed. In a check against measurements, rev-vdW-DF2 met our marks for enthalpies and temperatures, but missed our mark for changes between like compounds. They're mostly halides, carbonyls, cyclopentadienyls and β-diketonates, with no amide or alkoxide. Some vibrations, single points and gases' shapes were redone after its first scores. On 69 measured crystals the enthalpy's mean error was 13% in rev-vdW-DF2, 13% in r²SCAN-D4, 19% in r²SCAN+rVV10 and 11% in PBE0-D4, with biases of +8%, +3%, +17% and +3%. Part of that is the measurements', as two of one compound differ by 13% on average, in the 39 that have several. In rev-vdW-DF2 the change between 92 like pairs was off by 14 kJ/mol (81% of its mean size), with the right sign in 40 of the 53 changes of 10 kJ/mol or more. On 29, the kelvins at which a measured pressure is reached were off by 8%, 12%, 8% and 12%, in that order of methods, and the pressures by a mean 1.0, 1.6, 1.0 and 1.7 powers of ten. For the 16 metal-organics, hypothetical packings included, log10 of the calculated pressure over the measured one averaged +1.2, +1.9, +0.1 and +2.4, and 9 M(acac)3's entropies of sublimation were 12 to 20% too high, which r²SCAN+rVV10's high enthalpies offset. Hypothetical packings were off by 24% in 25 enthalpies and 15% in 6 temperatures, in rev-vdW-DF2. The worst temperature, ZrBr4's, was off by -44%."], "members": [{"member": "Zr(C5H15N2Si)3Cl in P2_1/c, COD 7006580", "rev-vdW-DF2": 140.8, "r²SCAN-D4": 122.2, "r²SCAN+rVV10": 139.8, "PBE0-D4": 121.7}, {"member": "Hf(C5H15N2Si)3Cl in P2_1/c, hypothetical, packed as its analogue in COD 7006580", "rev-vdW-DF2": 139.5, "r²SCAN-D4": 120.8, "r²SCAN+rVV10": 138.6, "PBE0-D4": 120.6}], "agreement": {"margin": 2.0, "all methods": {"on_each_member's_sign": {"agree": 2, "disagree": 0}, "on_each_pair's_order": {"agree": 0, "disagree": 0, "too_close_to_tell": 1}}, "r²SCAN-D4 against rev-vdW-DF2": {"on_each_member's_sign": {"agree": 2, "disagree": 0}, "on_each_pair's_order": {"agree": 0, "disagree": 0, "too_close_to_tell": 1}, "mean_difference": -18.7, "mean_absolute_difference_as_percent_of_the_mean_size": 13.3, "mean_absolute_difference_in_changes_between_members_as_percent_of_their_mean_size": null}, "r²SCAN+rVV10 against rev-vdW-DF2": {"on_each_member's_sign": {"agree": 2, "disagree": 0}, "on_each_pair's_order": {"agree": 0, "disagree": 0, "too_close_to_tell": 1}, "mean_difference": -0.95, "mean_absolute_difference_as_percent_of_the_mean_size": 0.7, "mean_absolute_difference_in_changes_between_members_as_percent_of_their_mean_size": null}, "PBE0-D4 against rev-vdW-DF2": {"on_each_member's_sign": {"agree": 2, "disagree": 0}, "on_each_pair's_order": {"agree": 0, "disagree": 0, "too_close_to_tell": 1}, "mean_difference": -19.0, "mean_absolute_difference_as_percent_of_the_mean_size": 13.6, "mean_absolute_difference_in_changes_between_members_as_percent_of_their_mean_size": null}}}]}